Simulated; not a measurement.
{"formula": "Cs2RbNbTe4", "space_group": "I-42m", "property": "electric field gradients and quadrupole couplings", "method": {"name": "r²SCAN+rVV10", "program": "dft", "known_error": "In our tests on 74 crystals, 83 quadrupole couplings of various elements lay typically 10% from the measured ones, and within 25% four times in five, though small ones can be far off."}, "notes": ["The gradients are for atoms at rest. Vzz is the tensor's principal value of largest size. A coupling is the size of eQVzz/h, for the isotope's tabulated quadrupole moment Q (Stone, IAEA, INDC(NDS)-0833, 2021).", "Spin–orbit coupling is left out, which can move the gradients at and beside Te. In our tests it moved some heavy elements' by next to nothing, and Bi's in Bi₂Se₃ by over half.", "The remaining notes are on the crystal's structure and ground state.", "The gap in r²SCAN+rVV10 is typically 20 to 30% too narrow, by our tests.", "With spin–orbit coupling a gap in r²SCAN+rVV10 is usually too narrow, so it needn't be nearer the real one than the gap without."], "structure": {"cell": {"a": 9.099, "c": 8.702}, "sites": [["Cs", "4c", 0, 0.5, 0], ["Rb", "2a", 0, 0, 0], ["Nb", "2b", 0, 0, 0.5], ["Te", "8i", 0.1669, 0.1669, 0.3256]], "relaxed_in": "r²SCAN+rVV10", "starting_structure": "a calculated one from the Open Quantum Materials Database"}, "values": {"sites": {"Cs": {"Vzz_1e21_V_per_m2": -10.2, "asymmetry": 0.25, "isotope": "133Cs", "quadrupole_coupling_size_MHz": 0.842, "highest_NQR_line_MHz": 0.179}, "Rb": {"Vzz_1e21_V_per_m2": -5.64, "asymmetry": 0.0, "isotope": "87Rb", "quadrupole_coupling_size_MHz": 18.2, "highest_NQR_line_MHz": 9.11}, "Nb": {"Vzz_1e21_V_per_m2": 0.156, "asymmetry": 0.0, "Vzz_axis": "along c", "isotope": "93Nb", "quadrupole_coupling_size_MHz": 1.21, "highest_NQR_line_MHz": 0.201}, "Te": {"Vzz_1e21_V_per_m2": 3.84, "asymmetry": 0.16}}}, "ground_state": {"method": "r²SCAN+rVV10", "program": "dft", "energy_above_hull_meV_per_atom": 55, "magnetic_order": "none"}, "notes_on_the_results": {"notes": ["By Löwdin's projections, Nb's d orbitals hold 4.00 electrons, and dxy + dx²−y² − (dxz + dyz)/2 − dz² is −0.01, with z along the axis of Vzz. These counts move charge from anions to cations, so they compare only between sites with like neighbours, and to about 0.03 electron. A positive imbalance makes Vzz more positive, but uneven p orbitals, which aren't counted, often outweigh it."]}, "run_times": {"this_property": ["r²SCAN+rVV10 single point with electric field gradients (8 atoms, 5×5×5 k-mesh): 38 s on 4 vCPUs (Intel Xeon).", "r²SCAN+rVV10 single point (8 atoms, 5×5×5 k-mesh): 27 s on 4 vCPUs (Intel Xeon).", "Together these used 4.3 vCPU-minutes."]}}